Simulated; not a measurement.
{"formula": "Rb2HgCl2F2", "space_group": "I4/mmm", "property": "orbital make-up of the electronic states", "method": {"name": "r²SCAN+rVV10, with Löwdin's projections of the states", "program": "our DFT code", "known_error": "In our tests on 61 crystals, our DFT code and VASP agreed within 0.05 eV on a centre and 1 point on a share nine times in ten, but another choice of orbitals often changes a share by 10 to 60% of itself, and typically moves a centre by 0.1 eV, or by 0.3 for an early metal's d and 0.7 for a metal's p."}, "notes": ["Our DFT code projects the states on free atoms' orbitals, made orthogonal by Löwdin's method, and our own script averages over energy, so counts and shares are approximate.", "A shell's centre is the mean energy of the middle 80% of its filled states, over all its element's atoms, and its marks are the means around their 10% and 90% points. Its count includes its share of the bonds, so a formally empty shell has one too.", "What a shell has below the lowest energy that is counted, as in the 2s bands of N, O and F, is left out, so its count can be short.", "Energies are from the valence-band top, and states are counted down to −12 eV, or −17 for Rb 4p and Hg 5d. A shell may have gaps between its marks, so its centre is a mean and needn't be a level. Weight in a distant band can pull a mark far out, and the centre too.", "The shares of the highest filled and the lowest empty state are means over any states that are degenerate with them. Those within 0.3 eV can differ, since a flatter band nearby can outweigh that state.", "These states are calculated without spin–orbit coupling, which would split Hg 5d and Rb 4p.", "The remaining notes are on the crystal's structure and ground state.", "The gap of a halide in r²SCAN+rVV10 is typically 25 to 35% too narrow, by our tests."], "caution": "Some of these results are doubtful; see the notes after them.", "structure": {"cell": {"a": 4.705, "c": 15.328}, "sites": [["Rb", "4e", 0, 0, 0.3788], ["Hg", "2a", 0, 0, 0], ["Cl", "4e", 0, 0, 0.1646], ["F", "4c", 0, 0.5, 0]], "relaxed_in": "r²SCAN+rVV10", "starting_structure": "a calculated one, made by putting other elements into a structure from the Materials Project or the Crystallography Open Database and relaxing it with the learned potential PET-OMat"}, "values": {"filled_shells": {"Rb 4p": {"electrons_per_atom": 6.0, "centre_eV": -8.81, "lower_mark_eV": -9.0, "upper_mark_eV": -8.7}, "Hg 5d": {"electrons_per_atom": 9.9, "centre_eV": -4.72, "lower_mark_eV": -5.6, "upper_mark_eV": -1.8}, "Cl 3p": {"electrons_per_atom": 5.7, "centre_eV": -1.52, "lower_mark_eV": -3.4, "upper_mark_eV": -0.9}, "F 2p": {"electrons_per_atom": 5.8, "centre_eV": -2.51, "lower_mark_eV": -4.9, "upper_mark_eV": -1.3}}, "shares_within_0.3_eV_of_the_valence_band_top_percent": {"Cl 3p": 44, "F 2p": 29, "Hg 5d": 25, "the rest": 2}, "shares_within_0.3_eV_of_the_conduction_band_bottom_percent": {"Cl 3p": 24, "Hg 5d": 2, "F 2p": 1, "the rest": 74}, "shares_of_the_highest_filled_state_percent": {"Cl 3p": 53, "Hg 5d": 24, "F 2p": 21, "the rest": 2}, "shares_of_the_lowest_empty_state_percent": {"Cl 3p": 23, "Hg 5d": 2, "the rest": 75}}, "ground_state": {"method": "r²SCAN+rVV10", "program": "our DFT code", "energy_above_hull_meV_per_atom": 0, "magnetic_order": "none"}, "notes_on_the_results": {"notes": ["The highest energy at which Rb 4p holds most of the states is −8.65 eV, and the next band begins 2.65 eV above that.", "The rest of the states lies in shells that aren't named, such as most elements' outer s, or in no orbital, as between the atoms. At the conduction-band bottom it is so large that the named shells are a poor description. Most metals' empty p shells aren't projected on, so their neighbours' counts and shares take in part of that weight."]}, "run_times": {"this_property": ["Our DFT code, r²SCAN+rVV10 single point with density of states (7 atoms, 6×6×6 k-mesh, 13×13×13 k-mesh for the density of states): 8 s on 16 vCPUs (AMD EPYC)."]}}